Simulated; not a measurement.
{"formula": "CuScTe2", "space_group": "C2/m", "property": "Seebeck coefficient against doping and temperature", "of": {"carriers": "electrons"}, "method": {"name": "Boltzmann equation at a constant relaxation time, on HSE06's bands with spin–orbit coupling, as our own script fitted them to its levels and r²SCAN's", "program": "The DFT code and BoltzTraP2 26.3.1", "known_error": "In our tests on five undoped semimetals at 300 K, it had the wrong sign in two, and missed the measured coefficients by 8 to 79 μV/K, while it gave another, Fe₂VAl, a false gap of about 1 eV. In later tests with the DFT code on ScAs and WSi₂, whose bands overlap by over 1 eV, it had the right signs, and missed their small coefficients by up to 7 μV/K. In our tests on 16 doped crystals with gaps under 1 eV in r²SCAN, it missed 66 measured coefficients by 20 μV/K in the median, and nine in ten by under 70."}, "notes": ["BoltzTraP2 interpolated the bands from 481 k-points that symmetry leaves distinct, and misses further points near the edges by about 1 meV.", "The undoped values hang on the gap, and the coefficient above all on the assumption that electrons and holes have the same relaxation time. At 300 K they hold only for a perfect crystal, since a real one's defects can outnumber so few carriers.", "Each mass is that of one parabolic band with as many electrons and the same conductivity or Seebeck coefficient. Those are of the electrons alone, and count the undoped crystal's own among them.", "The values without an axis are for grains of all orientations side by side. In so low a symmetry the axes are the conductivity's principal ones, which are found anew at each doping and temperature.", "While one sign of carrier conducts, the coefficient depends on how the relaxation time changes with energy, and not on its length. The second set of values has scattering in proportion to the density of states, which in doped crystals missed measurements by more, nearly always falling short, and sometimes had the wrong sign.", "Doping only moves the Fermi level in the static crystal's bands, which is crude at 10²¹ per cm³. Phonon drag and polarons are left out, and whether the crystal can be so doped or so heated isn't calculated.", "The remaining notes are on the crystal's structure and ground state.", "The ground state's two gaps alone don't show whether spin–orbit coupling has inverted the bands.", "r²SCAN+rVV10 puts Cu's and Ag's filled d levels too high, so such a compound's gap is typically 0.6 to 1.1 eV too narrow, and can close.", "With spin–orbit coupling a gap in r²SCAN+rVV10 is usually too narrow, unless the bands are inverted, so it needn't be nearer the real one than the gap without."], "caution": "Some of these results are doubtful; see the notes after them.", "structure": {"cell": {"a": 15.099, "b": 4.141, "c": 7.174, "beta": 116.93}, "sites": [["Cu", "4i", 0.0642, 0, 0.4122], ["Sc", "4i", 0.2606, 0, 0.2764], ["Te", "4i", 0.1276, 0, 0.8107], ["Te", "4i", 0.3795, 0, 0.7236]], "relaxed_in": "r²SCAN+rVV10", "starting_structure": "a calculated one, made by putting other elements into a structure from the Materials Project or the Crystallography Open Database and relaxing it with the learned potential PET-OMat"}, "values": {"net_doping_per_cm3": [1e+18, 1e+19, 1e+20, 1e+21], "seebeck_coefficient_microvolt_per_K": {"300 K": [-545, -349, -171, -68], "600 K": [-312, -457, -273, -117], "900 K": [67, -250, -325, -151]}, "seebeck_coefficient_with_scattering_by_density_of_states_microvolt_per_K": {"300 K": [-477, -282, -111, -40], "600 K": [290, -331, -200, -73], "900 K": [280, 204, -221, -102]}, "seebeck_coefficient_by_axis_microvolt_per_K": {"best conducting": {"300 K": [-546, -350, -172, -65], "600 K": [-464, -460, -272, -112], "900 K": [-89, -354, -324, -145]}, "second": {"300 K": [-556, -360, -182, -77], "600 K": [-336, -474, -290, -131], "900 K": [43, -280, -343, -165]}, "third": {"300 K": [-520, -324, -139, -49], "600 K": [125, -390, -224, -85], "900 K": [310, 133, -259, -116]}}, "conductivity_over_relaxation_time_1e18_per_ohm_m_s": {"300 K": [0.042, 0.41, 3.8, 34], "600 K": [0.059, 0.37, 3.6, 33], "900 K": [0.5, 0.54, 3.4, 32]}, "conductivity_over_relaxation_time_by_axis_1e18_per_ohm_m_s": {"best conducting": {"300 K": [0.072, 0.71, 6.7, 60], "600 K": [0.088, 0.64, 6.2, 58], "900 K": [0.58, 0.82, 5.8, 54]}, "second": {"300 K": [0.036, 0.35, 3.4, 35], "600 K": [0.055, 0.35, 3.5, 36], "900 K": [0.48, 0.55, 3.6, 36]}, "third": {"300 K": [0.017, 0.17, 1.4, 6.5], "600 K": [0.034, 0.11, 1.0, 6.2], "900 K": [0.42, 0.27, 0.8, 5.6]}}, "undoped_seebeck_coefficient_microvolt_per_K": {"300 K": 291, "600 K": 150, "900 K": 106}, "undoped_seebeck_coefficient_with_scattering_by_density_of_states_microvolt_per_K": {"300 K": 763, "600 K": 394, "900 K": 279}, "undoped_seebeck_coefficient_by_axis_microvolt_per_K": {"best conducting": {"300 K": 646, "600 K": -41, "900 K": -43}, "second": {"300 K": -114, "600 K": 375, "900 K": 84}, "third": {"300 K": 296, "600 K": 135, "900 K": 317}}, "undoped_conductivity_over_relaxation_time_1e18_per_ohm_m_s": {"300 K": 0.00019, "600 K": 0.056, "900 K": 0.52}, "undoped_conductivity_over_relaxation_time_by_axis_1e18_per_ohm_m_s": {"best conducting": {"300 K": 0.00021, "600 K": 0.061, "900 K": 0.58}, "second": {"300 K": 0.00019, "600 K": 0.056, "900 K": 0.5}, "third": {"300 K": 0.00016, "600 K": 0.052, "900 K": 0.46}}, "undoped_carriers_of_each_sign_per_cm3": {"300 K": 1300000000000000.0, "600 K": 4.7e+17, "900 K": 4.6e+18}, "fermi_level_above_the_conduction_band_bottom_eV": {"300 K": [-0.1, -0.04, 0.04, 0.19], "600 K": [-0.25, -0.14, -0.01, 0.17], "900 K": [-0.32, -0.26, -0.08, 0.15]}, "conductivity_mass_in_electron_masses": {"300 K": [0.68, 0.68, 0.73, 0.83], "600 K": [0.77, 0.77, 0.79, 0.84], "900 K": [0.83, 0.83, 0.84, 0.88]}, "seebeck_mass_in_electron_masses": {"300 K": [1.5, 1.5, 1.6, 2.3], "600 K": [1.8, 1.8, 1.9, 2.2], "900 K": [2.0, 2.0, 2.0, 2.1]}, "highest_power_factor_over_relaxation_time_1e10_W_per_m_K2_s": {"300 K": 16, "600 K": 46, "900 K": 73}, "doping_at_that_power_factor_per_cm3": {"300 K": 9e+20, "600 K": 9e+20, "900 K": 1e+21}, "seebeck_coefficient_at_that_power_factor_microvolt_per_K": {"300 K": -74, "600 K": -124, "900 K": -151}, "with_a_coefficient_of_at_least_100_microvolt_per_K": {"highest_power_factor_over_relaxation_time_1e10_W_per_m_K2_s": {"300 K": 14}, "doping_at_that_power_factor_per_cm3": {"300 K": 4e+20}, "seebeck_coefficient_at_that_power_factor_microvolt_per_K": {"300 K": -100}}, "gap_of_these_bands_eV": 0.48}, "ground_state": {"method": "r²SCAN+rVV10", "program": "dft", "energy_above_hull_meV_per_atom": 14, "magnetic_order": "none"}, "notes_on_the_results": {"notes": ["The bands are r²SCAN's, corrected by a fit to HSE06's own levels at 42 k-points. Near the edges the fit misses a point that is left out of it by about 5 meV, on average.", "The bands have a gap of 0.48 eV, against a gap of 0.11 eV in r²SCAN with spin–orbit coupling. HSE06 was made self-consistent on a thin k-mesh, which can widen a narrow gap by about 0.05 eV.", "Within 0.3 eV of their bottom, the conduction bands have minima at the zone-boundary point k = (0.5, 0.5, −0.5) (2 valleys), at the zone-boundary point k = (0.5, 0.5, −0.5) (one valley, 0.13 eV higher) and at Γ (one valley, 0.15 eV higher). Here k is in the reciprocal axes of the conventional cell. Valleys with a barrier of under 15 meV between them count as one.", "The undoped crystal's own electrons and holes change the coefficient by 10 μV/K or more up to 10¹⁸ per cm³ at 600 K and up to 10¹⁹ at 900 K, and the second set's often at heavier doping and lower temperature too. Those values, of which some even have their sign reversed, hang on the gap, and on giving electrons and holes the same relaxation time.", "The highest power factor is sought among the dopings of 10¹⁷ to 10²¹ per cm³ that give the coefficient the carriers' own sign, and leave the Fermi level within 0.5 eV of the gap. At 900 K it is still rising at one of those limits. At 300 K its coefficient is under 100 μV/K in size, so the carriers' own conduction of heat would leave a poor thermoelectric.", "The remaining notes are on the crystal's structure and ground state.", "Another structure of this formula, one built by analogy with a form of AgScS₂, in space group R3m, lies 6 meV per atom below the crystal."]}, "run_times": {"this_property": ["r²SCAN single point, 2 runs (8 atoms): 10 s (48 k-points) and 15 s (192 k-points) on 4 vCPUs (AMD EPYC).", "r²SCAN single point with band energies (8 atoms, 135 k-points, bands at 204 k-points): 15 s on 16 vCPUs (AMD EPYC).", "r²SCAN single point with band energies (8 atoms, 135 k-points, bands at 27 k-points): 14 s on 4 vCPUs (AMD EPYC).", "r²SCAN+SOC single point with band energies, 10 runs (8 atoms, 96 k-points): from 15 s (bands at 5 k-points) to 57 s (bands at 96 k-points) on 16 vCPUs, summing to 4.5 min.", "Gaussian-process model of a hybrid's correction to the bands, 3 runs: 1 to 2 s each on 4 vCPUs (AMD EPYC), summing to 5 s.", "HSE06+SOC single point with band energies, 2 runs (8 atoms, 30 k-points, light settings): 71 s (bands at 12 k-points) and 2.7 min (bands at 18 k-points) on 16 vCPUs.", "BoltzTraP2, band interpolation and Boltzmann transport (8 atoms, 7 bands, 481 irreducible k-points): 4 s on 4 vCPUs (AMD EPYC).", "BoltzTraP2, band interpolation and search for valleys (8 atoms, 7 bands, 481 irreducible k-points): 3 s on 4 vCPUs (AMD EPYC).", "Together these used 2.4 vCPU-hours."]}}